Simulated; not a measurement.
{"formula": "Ru2ZnSi", "space_group": "Cmcm", "property": "Mössbauer parameters", "of": {"nucleus": "99Ru"}, "method": {"name": "r²SCAN", "program": "dft", "known_error": "In our tests its isomer shifts missed 11 measured ones by 0.06 mm/s on average, of a range of 1.9."}, "notes": ["The parameters are for atoms at rest. Velocities are for the γ ray of 89.4 keV. The coupling is eQVzz, for the excited level's tabulated quadrupole moment Q of +231 mb (Stone, IAEA, INDC(NDS)-0833, 2021).", "The isomer shift is against Ru metal, from the density at the nucleus by a straight line that is fitted to the measured shifts of 11 sites. Four of those are complex ions, which we calculated in salts of our own choice. We haven't compared this nucleus's calculated couplings with measured ones.", "Where the asymmetry is near 1, the signs and Vzz's axis say little."], "structure": {"cell": {"a": 2.919, "b": 10.508, "c": 6.98}, "sites": [["Ru", "8f", 0, 0.1342, 0.0161], ["Zn", "4c", 0, 0.4801, 0.25], ["Si", "4c", 0, 0.7302, 0.25]], "relaxed_in": "r²SCAN", "starting_structure": "a calculated one from the Alexandria database"}, "values": {"sites": {"Ru": {"isomer_shift_mm_per_s": -0.4, "quadrupole_coupling_mm_per_s": 0.13, "Vzz_1e21_V_per_m2": 1.65, "asymmetry": 0.83, "Vzz_axis": "along a"}}}, "ground_state": {"method": "r²SCAN", "program": "dft", "energy_above_hull_meV_per_atom": 31, "magnetic_order": "none"}, "notes_on_the_results": {"notes": ["By Löwdin's projections, Ru's d orbitals hold 7.63 electrons, and dxy + dx²−y² − (dxz + dyz)/2 − dz² is +0.11, with z along the axis of Vzz. These counts move charge from anions to cations, so they compare only between sites with like neighbours, and to about 0.03 electron. A positive imbalance makes Vzz more positive, but uneven p orbitals, which aren't counted, often outweigh it."]}, "run_times": {"this_property": ["r²SCAN single point with electric field gradients, 2 runs (8 atoms): 14 s (1,800 k-points) and 21 s (3,600 k-points) on 16 vCPUs (AMD EPYC).", "r²SCAN single point (8 atoms, 864 k-points): 31 s on 4 vCPUs (AMD EPYC).", "Together these used 11 vCPU-minutes."]}}